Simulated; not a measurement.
{"material": "amorphous Si₈₁Al₁₉ oxynitride with 50% N", "nominal_atomic_percent": {"Al": 7.53, "N": 30.19, "O": 30.19, "Si": 32.09}, "how_its_cells_were_made": "The learned potential PET-MAD-S 1.6 cooled 6 melts of about 99 atoms (starting temperature 4000 to 4400 K) at 87 to 96 K/ps, with its pressure corrected to DFT's, to 45% of their starting temperature, and then to 300 K in a few ps. VASP, in r²SCAN+rVV10 without spin, then relaxed each glass's atoms and volume at 0 K. Springs kept the hot anions from pairing. So fast a quench leaves more disorder than a real glass has, and the composition may really crystallise or unmix.", "cell": "Number 3 of 6. One cell's values scatter about the glass's.", "atoms_in_the_cell": {"Al": 7, "N": 31, "O": 30, "Si": 33}, "structure": {"method": "A learned potential's quench, last relaxed in r²SCAN+rVV10 by our DFT code.", "cubic_cell_side_angstrom": 10.693, "positions_angstrom": {"Al": [[4.95, 7.25, 6.64], [9.0, 2.32, 0.79], [2.22, 5.23, 3.35], [10.57, 8.84, 1.08], [2.16, 2.42, 7.79], [7.08, 0.01, 2.31], [8.75, 5.71, 7.79]], "N": [[2.33, 3.71, 2.29], [6.22, 0.94, 8.7], [6.14, 8.16, 0.02], [6.9, 6.94, 2.43], [0.11, 1.99, 0.89], [8.27, 4.74, 4.11], [1.47, 1.83, 3.67], [4.4, 5.46, 6.52], [5.94, 3.21, 5.32], [4.84, 7.46, 8.45], [10.01, 7.41, 7.7], [3.14, 9.79, 1.94], [5.94, 5.66, 10.69], [5.85, 8.68, 5.62], [1.01, 1.56, 6.64], [0.49, 5.61, 3.7], [7.05, 0.6, 5.15], [0.59, 8.18, 4.93], [8.65, 8.74, 1.04], [1.28, 2.95, 9.32], [4.68, 0.53, 6.16], [7.61, 6.91, 8.61], [8.52, 8.78, 6.24], [9.79, 0.87, 4.7], [1.15, 7.8, 2.05], [8.05, 9.58, 9.05], [4.3, 1.64, 3.67], [3.21, 4.13, 4.74], [3.42, 8.34, 6.3], [8.95, 0.75, 7.34], [8.04, 9.54, 3.53]], "O": [[9.38, 7.31, 3.2], [10.55, 10.14, 2.33], [3.89, 10.07, 8.3], [2.82, 7.12, 3.81], [6.85, 0.0, 0.52], [8.44, 1.15, 2.28], [2.01, 7.94, 8.34], [9.9, 4.47, 8.14], [8.42, 2.8, 6.01], [5.74, 5.62, 4.33], [5.56, 10.27, 2.88], [0.97, 5.85, 9.37], [0.17, 0.56, 9.11], [7.56, 5.14, 6.66], [10.65, 3.5, 5.11], [3.27, 8.81, 10.3], [1.82, 6.25, 6.05], [3.79, 2.03, 8.13], [4.5, 0.59, 0.15], [5.92, 2.7, 0.22], [0.32, 9.72, 7.0], [4.12, 7.17, 1.71], [3.46, 9.82, 4.34], [10.11, 3.47, 2.62], [2.08, 0.56, 10.61], [6.25, 4.34, 2.22], [8.18, 3.87, 0.56], [8.43, 1.5, 9.99], [1.93, 4.18, 7.37], [0.16, 8.35, 10.15]], "Si": [[7.47, 9.18, 10.61], [0.71, 4.39, 8.7], [5.53, 1.54, 5.05], [3.51, 8.51, 8.69], [0.46, 1.92, 5.05], [2.95, 2.72, 3.6], [10.66, 0.51, 7.51], [9.43, 0.1, 3.23], [2.8, 5.04, 6.3], [3.26, 10.26, 0.31], [0.85, 2.74, 2.22], [6.94, 5.42, 3.23], [5.67, 6.98, 1.17], [0.63, 7.41, 8.96], [8.4, 8.28, 7.98], [6.6, 4.16, 0.62], [0.28, 7.26, 3.45], [8.17, 8.08, 2.51], [2.2, 7.68, 5.35], [4.69, 0.73, 7.85], [7.29, 9.48, 5.19], [7.53, 4.01, 5.54], [10.25, 8.5, 6.28], [6.11, 6.94, 9.44], [0.9, 1.56, 10.18], [4.89, 4.55, 5.2], [7.97, 0.61, 8.73], [5.9, 1.19, 10.37], [4.37, 9.59, 5.67], [9.99, 4.43, 3.93], [2.82, 8.08, 2.26], [8.49, 1.24, 5.79], [4.03, 10.67, 3.09]]}}, "density": {"method": "The volume that VASP's r²SCAN+rVV10 gave after the learned potential's quench.", "known_error": "It was 4% from the measured density (root mean square) in 45 oxide glasses and dense films.", "g_per_cm3": 2.76}, "thermal_conductivity": {"method": "Calculated by the harmonic theory of Allen and Feldman, in r²SCAN+rVV10 without spin, by our plane-wave PAW DFT code. That relaxed the cell's atoms again at its volume, to 0.003 eV/Å, and found its force constants by perturbation theory, at 500 eV and Γ. They were interpolated to 4×4×4 wavevectors, with the long-ranged forces of the Born charges. A mode's diffusivity sums its couplings to the others by the heat flux, and we gave that sum's delta function a Gaussian's standard deviation of 1.7 meV, which is four spacings of the lower half of the modes. The modes have Bose–Einstein statistics, and the structure is frozen at every temperature. Anharmonicity, the long free paths of sound waves, any electrons' heat and a film's interfaces are left out.", "known_error": "It usually reads low, and it failed its check on films. For about 55 bulk oxide glasses at room temperature, it gave a median 0.8 of the measured value, and 0.65 to 1.1 for eight in ten. About a quarter of those were measured as diffusivities, which we multiplied by our own heat capacities. For 19 oxide and nitride films the median was 0.8 too, but that range was 0.5 to 1.6, and it predicted the changes between one laboratory's films no better than assuming none. In–Zn and In–Ga–Zn oxides read 0.45 to 0.75, and no oxide of Hf or Zr could be checked. Other temperatures are nearly unchecked, and the cold values can be much lower still, as Si₃N₄'s was at 100 K.", "at_300_k_w_per_m_k": 1.18, "along_x_y_and_z_at_300_k_w_per_m_k": [1.27, 1.11, 1.17], "by_temperature_w_per_m_k": {"100 K": 0.467, "150 K": 0.727, "200 K": 0.924, "250 K": 1.07, "300 K": 1.18, "400 K": 1.34, "500 K": 1.43, "600 K": 1.49}}, "dielectric_response": {"method": "Perturbation theory in r²SCAN+rVV10 by our DFT code, on a shifted 2×2×2 mesh, with the ions' part from the harmonic modes at Γ. One soft mode can dominate that part in a cell.", "known_error": "These weren't themselves checked against measurements. In 356 oxide cells both constants were a median 2% above those of a method in VASP, whose static constant erred by about 25% against measured oxides. That one was 1.6 to 1.8 times too high for five of nine films with much La or Zr, and only 0.4 to 0.6 of the four highest measured constants, those of Nb₂O₅, SrTa₂O₆, LaLuO₃ and a bismuth borate.", "electronic_dielectric_constant": 3.15, "static_dielectric_constant": 6.73, "mean_born_charges_e": {"Al": 2.78, "N": -2.21, "O": -1.9, "Si": 3.21}}, "run_times": ["r²SCAN+rVV10 relaxation, perturbation theory with a field and Allen–Feldman sums in our DFT code (101 atoms): 378 s on 16 vCPUs (AMD EPYC)."]}